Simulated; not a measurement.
{"material": "amorphous Si₄₀Al₃₁Hf₂₉ oxynitride with 39% N", "nominal_atomic_percent": {"Al": 12.19, "Hf": 11.4, "N": 23.67, "O": 37.02, "Si": 15.72}, "how_its_cells_were_made": "The learned potential PET-MAD-S 1.6 cooled 6 melts of about 100 atoms (starting temperature 3900 to 4400 K) at 86 to 97 K/ps, with its pressure corrected to DFT's, to 45% of their starting temperature, and then to 300 K in a few ps. VASP, in r²SCAN+rVV10 without spin, then relaxed each glass's atoms and volume at 0 K. Springs kept the hot anions from pairing. So fast a quench leaves more disorder than a real glass has, and the composition may really crystallise or unmix.", "cells": 6, "density": {"method": "The volume that VASP's r²SCAN+rVV10 gave after the learned potential's quench.", "known_error": "It was 4% from the measured density (root mean square) in 45 oxide glasses and dense films.", "g_per_cm3": 5.29}, "thermal_conductivity": {"method": "Calculated by the harmonic theory of Allen and Feldman, in r²SCAN+rVV10 without spin, by our plane-wave PAW DFT code. That relaxed each cell's atoms again at its volume, to 0.003 eV/Å, and found its force constants by perturbation theory, at 500 eV and Γ. They were interpolated to 4×4×4 wavevectors, with the long-ranged forces of the Born charges. A mode's diffusivity sums its couplings to the others by the heat flux, and we gave that sum's delta function a Gaussian's standard deviation of 1.4 to 1.5 meV, which is four spacings of the lower half of the modes. The modes have Bose–Einstein statistics, and the structure is frozen at every temperature. Anharmonicity, the long free paths of sound waves, any electrons' heat and a film's interfaces are left out.", "known_error": "It usually reads low, and it failed its check on films. For about 55 bulk oxide glasses at room temperature, it gave a median 0.8 of the measured value, and 0.65 to 1.1 for eight in ten. About a quarter of those were measured as diffusivities, which we multiplied by our own heat capacities. For 19 oxide and nitride films the median was 0.8 too, but that range was 0.5 to 1.6, and it predicted the changes between one laboratory's films no better than assuming none. In–Zn and In–Ga–Zn oxides read 0.45 to 0.75, and no oxide of Hf or Zr could be checked. Other temperatures are nearly unchecked, and the cold values can be much lower still, as Si₃N₄'s was at 100 K.", "numerical_tests": "In tests on three to fourteen oxide cells each, other k-points, a higher cutoff or HSE06 moved the value at 300 K by under 2%. Twice the atoms moved Al₂O₃'s by 2%, and SiO₂'s by −1 ± 8%. VASP's force constants, with our own sum, agreed within 3% in two cells.", "at_300_k_w_per_m_k": 0.865, "its_standard_error_over_the_cells": 0.01, "by_cell_at_300_k_w_per_m_k": {"1": 0.839, "2": 0.885, "3": 0.865, "4": 0.824, "5": 0.888, "6": 0.89}, "thermal_diffusivity_at_300_k_mm2_per_s": 0.381, "by_temperature_w_per_m_k": {"100 K": 0.35, "150 K": 0.531, "200 K": 0.673, "250 K": 0.783, "300 K": 0.865, "400 K": 0.976, "500 K": 1.04, "600 K": 1.08}}, "minimum_thermal_conductivity": {"method": "Cahill and Pohl's formula, for comparison, with the speeds of sound from Voigt's averages of VASP's r²SCAN+rVV10 elastic constants. For those a learned potential proposed how the ions follow a strain.", "known_error": "For about 75 oxides and nitrides, the value at 300 K was a median 1.0 times the measured one, and 0.7 to 1.6 for eight in ten. Such cells' Young's moduli average about a fifth under the measured ones, so the speeds are probably a tenth low.", "longitudinal_and_transverse_speeds_km_per_s": [6.38, 3.45], "at_300_k_w_per_m_k": 1.2, "at_high_temperature_w_per_m_k": 1.4}, "thermodynamics": {"method": "Our harmonic sums over the same r²SCAN+rVV10 modes of our DFT code, at constant volume.", "known_error": "They weren't checked against measurements. They leave out anharmonicity, expansion, the glass transition and the configurational entropy.", "heat_capacity_j_per_g_k": {"100 K": 0.144, "150 K": 0.234, "200 K": 0.312, "250 K": 0.377, "300 K": 0.429, "400 K": 0.504, "500 K": 0.551, "600 K": 0.581}, "vibrational_entropy_at_300_k_j_per_k_and_mole_of_atoms": 14.7, "zero_point_energy_mev_per_atom": 91.4}, "vibrations": {"method": "Our sums over the same harmonic r²SCAN+rVV10 modes and Allen–Feldman diffusivities of our DFT code, with the cells pooled. A participation ratio is 1 where all atoms share a mode's energy equally.", "known_error": "They weren't checked against measurements. In four cells of various glasses, VASP's wavenumbers agreed within about 5 cm⁻¹ (root mean square). So small a cell describes the lowest band poorly, and overstates a localised mode's participation ratio.", "columns": ["per cent of the modes", "their mean diffusivity in mm²/s", "per cent of the conductivity at 300 K", "their mean participation ratio at Γ", "per cent of the infrared intensity at Γ, by the Born charges of every cell"], "by_wavenumber_per_cm": {"0 to 100": [5.4, 0.639, 14.0, 0.14, 0.5], "100 to 200": [12.3, 0.396, 19.0, 0.25, 2.5], "200 to 300": [12.6, 0.431, 19.7, 0.43, 3.9], "300 to 400": [13.3, 0.406, 17.5, 0.43, 7.7], "400 to 500": [12.3, 0.35, 12.2, 0.4, 9.9], "500 to 600": [10.4, 0.304, 7.5, 0.35, 14.1], "600 to 700": [8.6, 0.266, 4.4, 0.29, 13.2], "700 to 800": [7.0, 0.21, 2.3, 0.22, 12.6], "800 to 900": [6.9, 0.201, 1.6, 0.18, 14.2], "900 to 1000": [6.1, 0.214, 1.2, 0.15, 12.3], "1000 to 1100": [3.8, 0.212, 0.6, 0.09, 6.7], "1100 to 1200": [1.3, 0.091, 0.1, 0.04, 2.4]}}, "dielectric_response": {"method": "Perturbation theory in r²SCAN+rVV10 by our DFT code, on a shifted 2×2×2 mesh, with the ions' part from the harmonic modes at Γ. One soft mode can dominate that part in a cell, so these are medians over every cell.", "known_error": "These weren't themselves checked against measurements. In 356 oxide cells both constants were a median 2% above those of a method in VASP, whose static constant erred by about 25% against measured oxides. That one was 1.6 to 1.8 times too high for five of nine films with much La or Zr, and only 0.4 to 0.6 of the four highest measured constants, those of Nb₂O₅, SrTa₂O₆, LaLuO₃ and a bismuth borate.", "electronic_dielectric_constant": 3.91, "static_dielectric_constant": 12.1, "mean_born_charges_e": {"Al": 2.85, "Hf": 4.52, "N": -2.51, "O": -2.14, "Si": 3.31}}, "run_times": ["r²SCAN+rVV10 relaxation, perturbation theory with a field and Allen–Feldman sums in our DFT code, 6 runs (99 to 102 atoms): 437 to 541 s each on 16 vCPUs (AMD EPYC)."]}